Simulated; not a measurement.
{"formula": "AgGaSe2", "space_group": "P-4m2", "property": "Bader charges", "method": {"name": "r²SCAN+rVV10, with Bader's analysis of the density", "program": "our DFT code", "known_error": "In our tests on over 100 crystals, our DFT code's and VASP's mean charges of an element differed by 0.01 e in the median, and by about 0.3 e at most, in perchlorates, where our DFT code's match a calculation with all the electrons."}, "notes": ["A Bader charge is not an oxidation state: in a salt it's usually smaller, and in an alloy it also counts how the atoms share the space.", "Our own script averages the atoms' charges, and gives any maximum of the density on a bond between two like atoms of a non-metal or metalloid to those atoms.", "The remaining notes are on the crystal's structure and ground state.", "r²SCAN+rVV10 puts Cu's and Ag's filled d levels too high, so such a compound's gap is typically 0.6 to 1.1 eV too narrow, and can close."], "values": {"mean_charges_e": {"Ag": 0.33, "Ga": 1.1, "Se": -0.71}, "mean_basin_volumes_Å3": {"Ag": 23.1, "Ga": 14.8, "Se": 29.9}}, "structure": {"cell": {"a": 3.929, "c": 6.329}, "sites": [["Ag", "1a", 0, 0, 0], ["Ga", "1c", 0.5, 0.5, 0.5], ["Se", "2g", 0, 0.5, 0.2747]], "relaxed_in": "r²SCAN+rVV10", "starting_structure": "a calculated one from the Materials Project"}, "ground_state": {"method": "r²SCAN+rVV10", "program": "our DFT code", "energy_above_hull_meV_per_atom": 35, "magnetic_order": "none"}, "notes_on_the_results": {"notes": ["The remaining notes are on the crystal's structure and ground state.", "The crystal lies 35 meV per atom above another structure of this formula, a measured one (COD 1509351) in space group I-42d."]}, "run_times": {"this_property": ["Our DFT code, r²SCAN+rVV10 single point with Bader charges (4 atoms, 384 k-points): 8 s on 4 vCPUs (AMD EPYC)."]}}